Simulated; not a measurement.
{"formula": "Hf3Mn2Al", "space_group": "P4/mmm", "property": "optical response and colour of a metal", "method": {"name": "r²SCAN", "program": "dft", "known_error": "In our tests on 21 metals, its reflectance near 633 nm missed the measured one by 4 percentage points in the median, but by 19 to 28 in copper, TiN and AuAl₂, and in an earlier test by 38 in VN."}, "notes": ["The spectrum is that of independent particles, without local fields or spin–orbit coupling. The free electrons' damping isn't calculated, but taken as 0.1 eV. The transitions between bands are smeared by 0.1 eV, and their lifetimes, which would smooth peaks and dips, are left out.", "A reflectance is a flat surface's at normal incidence, and the colour is that of its mirror reflection in daylight. They and ε are means over polarisations. The film is free-standing and has that mean ε, and the sunlight is AM1.5G. The sphere is far smaller than the wavelength, and a value for a range is a mean over photon energy.", "The lowest plasmon is taken as the first energy at which ε₁ rises through zero with an ε₂ under 2, or under 5 if that zero is sharp. The strongest peak of energy loss can lie far higher. Over 8 eV ε₁ often grazes zero, so the plasmon can be many eV wide, and another zero could have counted. Its energy hasn't been tested against measurement."], "values": {"unscreened_plasma_energy_of_free_electrons_eV": 3.33, "least_unscreened_plasma_energy_over_polarisations_eV": 2.33, "polarisation_of_plasmon_and_onset": "across c", "lowest_plasmon_eV": 18.2, "interband_onset_eV": null, "reflectance_percent": {"450 nm": 55, "550 nm": 57, "633 nm": 53, "650 nm": 52}, "permittivity_at_633_nm": {"ε1": 21, "ε2": 25}, "interband_ε2": {"0.5 eV": 27, "0.75 eV": 24, "1 eV": 15, "1.25 eV": 15, "1.5 eV": 17, "2 eV": 25, "3 eV": 27, "5 eV": 10}, "colour_CIELAB": {"L*": 80, "a*": -4, "b*": 0, "C*": 4}, "sunlight_absorbed_by_an_opaque_piece_percent": 47, "daylight_through_a_10_nm_film_percent": 13, "width_of_hyperbolic_range_eV": 0.0, "absorption_of_a_small_sphere_in_water_um2_per_um3": {"400 to 700 nm": 7.7, "700 to 1350 nm": 3.4}, "mean_interband_ε2_from_800_to_2500_nm": 19}, "structure": {"cell": {"a": 3.216, "c": 9.663}, "sites": [["Hf", "1a", 0, 0, 0], ["Hf", "2g", 0, 0, 0.3131], ["Mn", "2h", 0.5, 0.5, 0.1697], ["Al", "1d", 0.5, 0.5, 0.5]], "relaxed_in": "r²SCAN", "starting_structure": "a calculated one from the Alexandria database"}, "ground_state": {"method": "r²SCAN", "program": "dft", "energy_above_hull_meV_per_atom": 114, "magnetic_order": "none"}, "notes_on_the_results": {"notes": ["The free electrons' plasma energy is 3.33 eV (3.7 across c and 2.3 along c). The plasmon is given for light polarised across c, where the crystal conducts best. That polarisation's ε₁ first rises through zero at 0.74 eV, but with an ε₂ of 19 that is too damped to count as a plasmon. The lowest zero that is sharp, or has little loss, is the plasmon at 18.20 eV.", "Up to 8 eV, the mean ε₂ of the transitions between bands has a local peak of 33 at 2.3 eV. For light polarised across c, the ε₂ of the transitions between bands is already over 1 at 0.3 eV, the lowest energy that is looked at, so no onset is given. A clear window, in which it stays under 1 just above the plasmon, is looked for only where the plasmon lies under 5 eV.", "At 633 nm, depending on the polarisation, it reflects 54% across c and 51% along c, a contrast of 3 points.", "Between 0.5 and 5 eV, a small sphere of it in water absorbs with its most prominent peak at 0.92 eV, where its cross-section for each volume is 4.0 μm² per μm³ and ε is 7.3 + 15i for the polarisation that absorbs most. By 5 eV that cross-section has risen further, to 51. The sphere's plasmon needs ε₁ near −3.5 and a small ε₂.", "From 0.3 eV, the lowest energy that is looked at, to 0.73 eV, ε₁ is negative for one polarisation and positive for another, and that is the widest of several such stretches. But to count as hyperbolic it has to be larger in size than ε₂ in both, and no such range is 0.05 eV wide. Within that stretch it comes nearest at 0.51 eV, where ε is −26 + 34i across c and 26 + 36i along c."]}, "run_times": {"this_property": ["r²SCAN single point with independent-particle optics (6 atoms, 588 k-points, 147-point k-mesh for the optics, 112 bands, k·p interpolation between the k-points): 73 s on 4 vCPUs (Intel Xeon)."]}}